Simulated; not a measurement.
{"formula": "K7BiO2", "space_group": "Cmmm", "property": "effective masses", "method": {"name": "r²SCAN+rVV10 without spin–orbit coupling or phonons, as the bare bands' conductivity masses, averaged over each edge's carriers at 300 K", "program": "The DFT code and BoltzTraP2 26.3.1", "known_error": "Our tests don't cover masses that fail their checks, or that are from a gap under 0.1 eV."}, "notes": ["Values are capped at 50 mₑ. A heavier mass is only rough, and the interpolation's noise can make it far too light.", "The remaining notes are on the crystal's structure and ground state.", "The ground state's two gaps alone don't show whether spin–orbit coupling has inverted the bands.", "Without spin–orbit coupling, the gap in r²SCAN+rVV10 of a compound of Pb, Bi or Po can be far wider than the real one, as it is in PbTe and Bi₂Te₃."], "caution": "Some of these results are doubtful; see the notes after them.", "values": {"electron_mass_mₑ": null, "hole_mass_mₑ": null}, "structure": {"cell": {"a": 8.225, "b": 13.677, "c": 5.428}, "sites": [["K", "2a", 0, 0, 0], ["K", "4j", 0, 0.2016, 0.5], ["K", "8p", 0.1847, 0.3556, 0], ["Bi", "2c", 0.5, 0, 0.5], ["O", "4i", 0, 0.1921, 0]], "relaxed_in": "r²SCAN+rVV10", "starting_structure": "a calculated one from the Alexandria database"}, "ground_state": {"method": "r²SCAN+rVV10", "program": "dft", "energy_above_hull_meV_per_atom": 54, "magnetic_order": "none"}, "notes_on_the_results": {"notes": ["Carrier masses, by BoltzTraP2 on the DFT code's bands in r²SCAN+rVV10 without spin–orbit coupling, whose gap is 0.06 eV. They are averaged over the carriers in all of a band edge's valleys at 300 K, with one relaxation time. Below, k is in the reciprocal axes of the conventional cell. The figures in these notes are only a guide, and aren't given as values.", "Electrons, whose edge lies at Γ: 0.16 mₑ along c, 0.19 along a and 0.23 along b, with a harmonic mean of 0.19. Their density-of-states mass, with all bands and valleys, is 0.17 mₑ. At the edge's own wavevector, the next band lies 2.01 eV higher. Among the states within 0.1 eV of the edge, that vertical distance falls to about 1.88 eV.", "Holes, whose edge lies at the zone-boundary point k = (0, 1, 0): 0.37 mₑ along c, 93 along b and 120 along a, with a harmonic mean of 1.11. Their density-of-states mass, with all bands and valleys, is 5.32 mₑ. At the edge's own wavevector, the next band lies 0.68 eV lower. Among the states within 0.1 eV of the edge, that vertical distance falls to about 0.56 eV.", "With a gap under 0.1 eV the masses are unsure, since a slight error in the levels could close it, or change a light mass greatly."]}, "run_times": {"this_property": ["r²SCAN+rVV10 single point with band energies, 6 runs (10 atoms, 160 k-points): from 5 s (bands at 164 k-points) to 26 s (bands at 320 k-points) on 16 vCPUs, summing to 65 s.", "r²SCAN+rVV10 single point with band energies (10 atoms, 160 k-points, bands at 1 k-point): 25 s on 4 vCPUs (Intel Xeon).", "BoltzTraP2, band interpolation and Boltzmann transport (10 atoms, 2 bands, 572 irreducible k-points): 16 s on 4 vCPUs (AMD EPYC).", "Together these used 20 vCPU-minutes."]}}